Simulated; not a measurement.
{"formula": "LaAl(PO4)2", "space_group": "P-3", "property": "infrared spectrum", "method": {"name": "r²SCAN, from the harmonic vibrations at Γ and the Born charges", "program": "dft", "known_error": "In our tests of r²SCAN on 200 measured infrared and Raman lines of 41 crystals, half of the frequencies were within 1.6% and nine in ten within 7%, soft ones worst, but no intensity was compared with a measurement."}, "notes": ["By symmetry, the optical modes are 5Ag + 5Eg, seen in Raman spectra alone; and 6Au + 6Eu, seen in infrared spectra alone.", "Only a few kinds of bond are examined in naming a mode's motion, so it may also stretch others.", "The lines are at their harmonic, transverse frequencies. Stability away from Γ wasn't calculated. Intensities are areas, averaged over directions and for a mole of the formula as it's written. A relative one has the largest as 100, and is null where symmetry forbids the line. Brackets give the direction of the field that is absorbed. Only the main shares of the kinetic energy are given.", "The remaining notes are on the crystal's structure and ground state.", "The gap in r²SCAN is typically 20 to 30% too narrow, by our tests."], "values": {"infrared_active_lines": 12, "strongest_line_cm-1": 1081, "its_intensity_km_per_mol": 3758, "total_intensity_km_per_mol": 9179, "highest_polar_longitudinal_frequency_cm-1": 1192, "lines": [{"frequency_cm-1": 79, "symmetry": "Eu (⊥ c)", "relative_intensity": 12, "raman_active": false, "kinetic_energy": "La 57%, O 29%"}, {"frequency_cm-1": 153, "symmetry": "Eg", "relative_intensity": null, "raman_active": true, "kinetic_energy": "O 87%"}, {"frequency_cm-1": 178, "symmetry": "Au (∥ c)", "relative_intensity": 9, "raman_active": false, "kinetic_energy": "La 55%, O 31%"}, {"frequency_cm-1": 200, "symmetry": "Eu (⊥ c)", "relative_intensity": 0, "raman_active": false, "kinetic_energy": "O 92%", "motion": "turns PO₄ groups"}, {"frequency_cm-1": 210, "symmetry": "Ag", "relative_intensity": null, "raman_active": true, "kinetic_energy": "O 85%, P 15%", "motion": "turns PO₄ groups"}, {"frequency_cm-1": 269, "symmetry": "Au (∥ c)", "relative_intensity": 0, "raman_active": false, "kinetic_energy": "O 94%", "motion": "turns PO₄ groups"}, {"frequency_cm-1": 271, "symmetry": "Eg", "relative_intensity": null, "raman_active": true, "kinetic_energy": "O 84%, P 16%"}, {"frequency_cm-1": 316, "symmetry": "Ag", "relative_intensity": null, "raman_active": true, "kinetic_energy": "O 70%, P 30%", "motion": "shifts PO₄ groups"}, {"frequency_cm-1": 375, "symmetry": "Eu (⊥ c)", "relative_intensity": 39, "raman_active": false, "kinetic_energy": "O 53%, Al 47%"}, {"frequency_cm-1": 441, "symmetry": "Eu (⊥ c)", "relative_intensity": 12, "raman_active": false, "kinetic_energy": "O 75%, Al 21%", "motion": "bends PO₄ groups"}, {"frequency_cm-1": 463, "symmetry": "Eg", "relative_intensity": null, "raman_active": true, "kinetic_energy": "O 99%", "motion": "bends PO₄ groups"}, {"frequency_cm-1": 522, "symmetry": "Au (∥ c)", "relative_intensity": 14, "raman_active": false, "kinetic_energy": "Al 86%", "motion": "stretches Al–O"}, {"frequency_cm-1": 543, "symmetry": "Au (∥ c)", "relative_intensity": 18, "raman_active": false, "kinetic_energy": "O 72%, P 27%", "motion": "bends PO₄ groups"}, {"frequency_cm-1": 598, "symmetry": "Ag", "relative_intensity": null, "raman_active": true, "kinetic_energy": "O 88%", "motion": "bends PO₄ groups"}, {"frequency_cm-1": 605, "symmetry": "Eg", "relative_intensity": null, "raman_active": true, "kinetic_energy": "O 68%, P 32%", "motion": "bends PO₄ groups"}, {"frequency_cm-1": 629, "symmetry": "Eu (⊥ c)", "relative_intensity": 7, "raman_active": false, "kinetic_energy": "O 51%, P 34%", "motion": "bends PO₄ groups"}, {"frequency_cm-1": 1019, "symmetry": "Ag", "relative_intensity": null, "raman_active": true, "kinetic_energy": "O 88%", "motion": "stretches P–O"}, {"frequency_cm-1": 1024, "symmetry": "Au (∥ c)", "relative_intensity": 6, "raman_active": false, "kinetic_energy": "O 79%, P 19%", "motion": "stretches P–O"}, {"frequency_cm-1": 1059, "symmetry": "Eg", "relative_intensity": null, "raman_active": true, "kinetic_energy": "O 62%, P 38%", "motion": "stretches P–O antisymmetrically"}, {"frequency_cm-1": 1067, "symmetry": "Au (∥ c)", "relative_intensity": 27, "raman_active": false, "kinetic_energy": "O 79%, P 20%", "motion": "stretches P–O"}, {"frequency_cm-1": 1081, "symmetry": "Eu (⊥ c)", "relative_intensity": 100, "raman_active": false, "kinetic_energy": "O 63%, P 37%", "motion": "stretches P–O antisymmetrically"}, {"frequency_cm-1": 1129, "symmetry": "Ag", "relative_intensity": null, "raman_active": true, "kinetic_energy": "O 69%, P 31%", "motion": "stretches P–O antisymmetrically"}]}, "structure": {"cell": {"a": 4.871, "c": 6.766}, "sites": [["La", "1a", 0, 0, 0], ["Al", "1b", 0, 0, 0.5], ["P", "2d", "1/3", "2/3", 0.2596], ["O", "2d", "1/3", "2/3", 0.0325], ["O", "6g", 0.0856, 0.3329, 0.3266]], "relaxed_in": "r²SCAN", "starting_structure": "a calculated one from the Alexandria database"}, "ground_state": {"method": "r²SCAN", "program": "dft", "energy_above_hull_meV_per_atom": 24, "magnetic_order": "none"}, "notes_on_the_results": {"notes": ["The Born charges, as means over directions and each element's atoms, are 4.10 for La, 3.46 for Al, 3.42 for P and −1.80 for O. A line's dipole needn't follow from the mean Born charges, since their principal values run from −2.75 to −1.10 for O."]}, "run_times": {"this_property": ["r²SCAN DFPT Γ-point phonons, permittivity and Born charges with their ground state (12 atoms, 81 k-points, further k-points of its own for the field's response): 19 s on 16 vCPUs (Intel Xeon)."]}}